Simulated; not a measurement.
{"formula": "KNaOsO4", "space_group": "I-4", "property": "refractive index and optical absorption", "method": {"name": "r²SCAN by independent particles, moved to HSE06's gap, without excitons, local fields, phonons or spin–orbit coupling", "program": "dft", "known_error": "In our tests on 54 crystals with direct gaps over 1.2 eV, it missed the refractive index measured below the gap by 3% on average, while Abbe numbers were about a quarter too high, and absorption near the edge was often only half the measured."}, "notes": ["If p, d or f levels of Os form a band edge, spin–orbit coupling mixes them, which can brighten a weak or forbidden transition, though not one that parity forbids.", "If this gap lies between the filled and the empty d levels of Os, excitations within that shell can absorb light far below it.", "The onsets share the error of HSE06's gap. In our tests on 13 compounds of Ru, Rh or Os without moments, to which it gave under 2.3 eV, HSE06's gap was always wider than the measured one, by 0.35 eV on average.", "The remaining notes are on the crystal's structure and ground state.", "The gap in r²SCAN is typically 20 to 30% too narrow, by our tests."], "caution": "Some of these results are doubtful; see the notes after them.", "structure": {"cell": {"a": 6.008, "c": 7.464}, "sites": [["K", "2a", 0, 0, 0], ["Na", "2b", 0, 0, 0.5], ["Os", "2c", 0, 0.5, 0.25], ["O", "8g", 0.1595, 0.2688, 0.3233]], "relaxed_in": "r²SCAN", "starting_structure": "a calculated one from the Alexandria database"}, "values": {"refractive_index_at_long_wavelengths": 1.8, "electronic_permittivity": 3.25, "refractive_index_at_589_nm": 1.88, "refractive_index_at_589_nm_by_polarisation": {"across c": 1.98, "along c": 1.67}, "birefringence_at_long_wavelengths": 0.27, "birefringence_at_589_nm": 0.315, "abbe_number": 9.2, "onset_of_direct_absorption_at_1_per_μm_eV": 2.78, "onset_above_band_gap_eV": 0.23, "onset_of_direct_absorption_at_10_per_μm_eV": 3.1, "direct_absorption_at_589_nm_per_μm": 0, "efficiency_of_an_ideal_solar_cell_0.5_μm_thick_by_direct_absorption_percent": 5.7}, "ground_state": {"method": "r²SCAN", "program": "dft", "energy_above_hull_meV_per_atom": 98, "magnetic_order": "none"}, "notes_on_the_results": {"notes": ["Every transition is moved up by 1.11 eV, which makes the least direct gap 2.78 eV, as in HSE06. The band gap in HSE06 is 2.56 eV, and without phonons nothing is absorbed between the two.", "The transition across r²SCAN's least direct gap, at Γ, is weak: its Kane energy 2|p|²/m is 0.03 eV, as a mean over polarisations (0.00 across c and 0.10 along c). The first transition at that point whose mean Kane energy is 1 eV or more lies 2.41 eV higher.", "The polarisations' onsets lie close together: their spread, from where one reaches 1 per μm to where all do, is 0.02 eV.", "Up to 10 eV, the mean ε₂, smoothed by 0.1 eV, has 5 peaks, of which the lowest in energy and the most prominent are 1.4 at 3.2 eV, 5.2 at 5.3 eV, 6.0 at 7.1 eV and 3.5 at 9.0 eV.", "Sunlight (AM1.5G) offers 5.5 mA/cm² above the band gap of 2.56 eV, of which a film 500 nm thick on a mirror, with no reflection at its front, absorbs 2.8 by direct transitions. With only the radiative loss of a perfect absorber with that gap, a film's efficiency would be 5.7%.", "Spin–orbit coupling, which is left out, narrows the least direct gap by 0.07 eV, and may move the onsets by as much. The Abbe number would be lower, with the edge so near to blue light."]}, "run_times": {"this_property": ["HSE06 single point with band energies (7 atoms, 5×5×5 k-mesh, bands at 5 k-points): 15 s on 16 vCPUs (Intel Xeon).", "r²SCAN single point with independent-particle optics (7 atoms, 5×5×5 k-mesh, 61 bands, k·p interpolation between the k-points): 30 s on 4 vCPUs (Intel Xeon).", "r²SCAN single point with independent-particle optics (7 atoms, 5×5×5 k-mesh, 1 k-point for the optics, 17 empty bands): 6 s on 4 vCPUs (AMD EPYC).", "Together these used 6.4 vCPU-minutes."]}}